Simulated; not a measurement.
{"material": "amorphous SiO₂/largely crystalline HfO₂ with an oxide layer of 50% Sr and 50% Zr", "family": "dipole layers between amorphous silica and largely crystalline hafnia", "design": {"dopant": "Zr", "codopant": "Sr", "share": 50}, "added_cations_1e14_per_cm2": {"Sr": 3.63, "Zr": 3.63}, "method": "Learned potentials made this structure. NEP89 quenched the two films, and PET-MAD relaxed them, and then, with every mass set to 25 u, melted the middle of the stack at 5000 K, held it at 3200 K for 4.5 ps, cooled it to 1400 K in 9 ps and then to 100 K, and relaxed it. r²SCAN at 500 eV (PAW, Γ point, dipole correction) then relaxed it for up to 12 steps, towards 0.12 eV/Å. Atoms tagged 0 stayed where the potentials put them, and those tagged 2 moved as one body. The undoped stacks' and crystalline oxides' values were calculated beforehand in the DFT code, with the same PAW files. A threshold shift is the vacuum step of a blank, which is the same stack with a layer of HfO₂, less this stack's.", "check_against_measurements": "This method missed its check: for six elements, differences between mean shifts were 0.32 V off, where 0.25 was allowed and predicting no change gives 0.44. That supports a large change's direction, and not its size. The other quantities are unchecked. Measured with Sr alone, in other stacks: the most negative of five caps of unknown dose (Kirsch et al., Applied Physics Letters, 2008), whose shifts were 0.25 to 0.6 V in size (Sivasubramani et al., VLSI Symposium 2007). No measured shift was compared for Zr.", "limits": "There is no silicon channel, gate metal or fixed charge, and the layer was put at the interface by hand. The potentials have no explicit long-range electrostatics. PET-MAD's energies favour large dipoles more than r²SCAN's do, so it probably exaggerates differences between layers. The slab's free faces can set its gap. The melt's height is fixed by an assumed volume for each oxide, which the added thickness mostly repeats.", "note": "This is one small glass. Its step scatters from glass to glass by 0.6 to 1.2 V, depending on the layer, so only the mean of many is a prediction. A state's shares are as the DFT code divides it among the atoms, and another division would give other shares.", "zero_of_the_shifts": "The blank only adds HfO₂ to HfO₂, which should shift nothing, yet its vacuum step lies 0.26 ± 0.05 V from that of the stack with no layer, for an unknown cause. So the zero of these shifts is unsure by about that much, and those from the blank were mostly more negative than the measured ones.", "threshold_shift_of_all_cells_V": {"mean": -0.602, "standard_error": 0.078, "cells": 128, "mean_from_the_stack_with_no_layer": -0.338}, "r2SCAN": {"vacuum_step_hafnia_less_silica_eV": -0.872, "slab_gap_eV": 4.201, "highest_filled_state_shares": {"O": 0.95, "Si": 0.01, "Hf": 0.02, "Sr": 0.01, "Zr": 0.02}, "lowest_empty_state_shares": {"O": 0.4, "Si": 0.0, "Hf": 0.41, "Sr": 0.01, "Zr": 0.17}, "threshold_shift_V": -0.551, "largest_force_left_eV_per_angstrom": 0.07, "dopants": {"Sr": {"effective_coordination_number": 4.94, "oxygen_bond_angstrom": 2.479, "share_of_its_oxygens_on_Si": 0.47, "share_of_its_oxygens_on_Hf": 0.47}, "Zr": {"effective_coordination_number": 5.54, "oxygen_bond_angstrom": 2.081, "share_of_its_oxygens_on_Si": 0.35, "share_of_its_oxygens_on_Hf": 0.41}}, "Si_O_Si_bridges": 43, "oxygens_on_one_Si": 10, "O_O_bonds": 0}, "structure_from_the_learned_potentials": {"cell_angstrom": [10.5, 10.5, 29.0], "elements": "O O Si O O O O O O Si Si O Si Si Si O O O Si O O O Si O O O Si Si O O Si O O O Si O Si O O Si O O O O O Si O Si O Si Si O O Si Si Si O O O O O Si O O O O Si Si O O O O Hf Hf O Hf O O Hf O Hf O O Hf Hf O Hf O Hf O O O O O O Hf O O O O O Hf O Hf O O Hf Hf O O Hf O O O O O O O O O Hf O O O O Hf O O Hf Hf Hf O O Hf O Hf Hf O O O O O Hf O Sr O Zr Zr O O O O Sr O Zr O O O Zr Sr O Sr O O", "tags": "10000100011111010100010000011110100100011101110110011100100100010010101011121212111122212122221111112211112121212221212212112212111122222222112211111111111111111111", "positions_angstrom": [[5.108, 4.286, 10.072], [2.27, 1.735, 8.311], [4.449, 5.534, 6.113], [8.019, 7.15, 5.121], [8.524, 3.012, 6.345], [0.234, 5.048, 10.452], [5.318, 6.712, 5.373], [0.569, 9.319, 8.561], [6.514, 10.289, 7.611], [3.104, 0.787, 9.435], [2.211, 8.104, 11.847], [5.787, 8.501, 9.613], [10.41, 2.206, 13.895], [1.558, 2.202, 11.234], [6.81, 8.898, 8.429], [1.541, 2.652, 17.172], [5.598, 1.404, 5.748], [8.332, 9.062, 9.08], [6.651, 0.181, 6.013], [6.735, 7.722, 7.319], [9.37, 0.597, 7.765], [2.745, 3.236, 10.931], [8.494, 4.187, 7.458], [1.124, 5.967, 8.236], [9.398, 8.479, 6.812], [2.342, 7.92, 7.09], [1.857, 1.486, 6.723], [9.831, 3.748, 10.076], [4.597, 1.08, 10.053], [9.129, 7.892, 14.068], [7.747, 2.903, 12.125], [7.057, 4.287, 8.158], [4.164, 4.73, 12.523], [2.818, 5.676, 6.019], [5.484, 4.293, 8.503], [0.353, 3.437, 14.887], [4.62, 2.615, 6.246], [8.17, 0.663, 5.576], [8.886, 5.684, 7.042], [5.154, 8.513, 11.131], [1.31, 9.115, 12.726], [5.428, 7.233, 12.032], [1.88, 10.378, 6.491], [3.532, 8.776, 11.155], [0.174, 2.434, 10.461], [1.378, 6.043, 9.857], [4.791, 5.529, 7.709], [1.803, 3.535, 15.777], [5.812, 9.877, 11.774], [1.972, 9.331, 7.725], [1.638, 6.504, 6.77], [8.464, 3.77, 10.935], [1.168, 2.147, 12.793], [3.765, 4.511, 10.979], [9.27, 1.555, 6.441], [6.573, 7.714, 5.699], [1.239, 7.454, 10.659], [0.367, 1.914, 6.164], [4.869, 4.063, 5.514], [6.95, 1.637, 11.41], [4.868, 2.918, 7.847], [9.285, 6.987, 6.159], [3.149, 9.836, 8.717], [4.575, 1.498, 12.713], [9.59, 3.572, 8.486], [6.321, 9.27, 5.226], [5.456, 0.939, 11.464], [9.541, 9.507, 8.068], [2.116, 0.769, 10.741], [3.066, 2.214, 5.926], [2.907, 5.637, 10.195], [0.346, 6.641, 5.768], [4.695, 4.168, 19.765], [8.264, 4.399, 19.713], [3.173, 0.285, 20.014], [3.116, 0.628, 22.342], [6.729, 0.371, 20.28], [8.366, 9.72, 21.863], [4.773, 9.292, 19.792], [6.615, 7.314, 23.876], [10.235, 1.466, 18.434], [2.979, 2.838, 14.869], [10.2, 5.562, 20.255], [6.59, 1.684, 18.721], [10.116, 5.875, 22.353], [3.112, 4.501, 23.827], [8.369, 3.211, 23.449], [5.005, 4.958, 15.007], [4.867, 8.462, 23.447], [7.372, 8.407, 17.212], [1.367, 6.992, 22.061], [4.865, 1.746, 22.056], [4.866, 6.994, 22.058], [3.114, 9.752, 23.81], [9.826, 6.874, 16.497], [8.33, 9.59, 19.749], [3.324, 0.395, 16.361], [1.329, 0.31, 18.296], [6.529, 3.049, 20.17], [10.057, 0.46, 20.196], [10.114, 7.314, 23.876], [3.116, 5.875, 22.353], [3.13, 8.294, 20.24], [1.435, 4.283, 19.809], [4.792, 5.354, 17.989], [6.107, 7.701, 14.658], [6.615, 5.878, 22.35], [3.206, 1.322, 18.048], [10.12, 2.061, 23.87], [7.628, 3.366, 17.926], [8.366, 8.465, 23.448], [1.666, 7.947, 18.066], [8.371, 4.47, 21.87], [1.37, 1.745, 22.051], [1.362, 9.717, 21.863], [10.101, 3.157, 19.426], [6.618, 9.757, 23.819], [7.036, 5.813, 16.568], [4.872, 9.718, 21.864], [10.121, 4.504, 23.827], [1.545, 9.312, 19.719], [3.116, 2.058, 23.876], [6.43, 5.575, 20.106], [4.662, 7.912, 18.13], [4.862, 4.468, 21.87], [4.866, 3.211, 23.451], [2.73, 6.997, 12.929], [6.617, 4.504, 23.821], [3.064, 6.598, 17.36], [6.471, 6.853, 18.363], [10.352, 6.777, 18.381], [2.954, 2.971, 19.587], [8.365, 6.994, 22.059], [10.118, 0.626, 22.343], [6.616, 2.064, 23.872], [1.366, 8.461, 23.448], [6.616, 0.628, 22.344], [3.119, 7.312, 23.879], [10.116, 9.755, 23.818], [8.368, 1.745, 22.056], [3.144, 5.447, 20.266], [5.942, 2.504, 15.457], [1.369, 3.21, 23.449], [1.366, 4.466, 21.868], [2.455, 0.411, 14.147], [9.013, 2.335, 13.048], [4.596, 6.608, 13.845], [7.963, 7.376, 15.578], [8.408, 6.098, 18.684], [3.449, 7.423, 15.593], [4.947, 2.789, 18.04], [1.398, 5.461, 18.245], [9.502, 9.757, 12.775], [2.183, 5.107, 15.941], [4.86, 3.192, 13.901], [5.114, 0.235, 18.312], [6.694, 3.665, 13.016], [10.03, 8.461, 19.52], [6.002, 4.08, 16.632], [0.848, 6.822, 14.572], [8.393, 0.601, 18.232], [5.149, 9.379, 16.203], [10.461, 0.756, 14.552], [6.704, 8.346, 19.817]]}, "structure_after_r2SCAN": {"cell_angstrom": [10.5, 10.5, 29.0], "elements": "O O Si O O O O O O Si Si O Si Si Si O O O Si O O O Si O O O Si Si O O Si O O O Si O Si O O Si O O O O O Si O Si O Si Si O O Si Si Si O O O O O Si O O O O Si Si O O O O Hf Hf O Hf O O Hf O Hf O O Hf Hf O Hf O Hf O O O O O O Hf O O O O O Hf O Hf O O Hf Hf O O Hf O O O O O O O O O Hf O O O O Hf O O Hf Hf Hf O O Hf O Hf Hf O O O O O Hf O Sr O Zr Zr O O O O Sr O Zr O O O Zr Sr O Sr O O", "tags": "10000100011111010100010000011110100100011101110110011100100100010010101011121212111122212122221111112211112121212221212212112212111122222222112211111111111111111111", "positions_angstrom": [[5.12, 4.284, 10.066], [2.27, 1.735, 8.311], [4.449, 5.534, 6.113], [8.019, 7.15, 5.121], [8.524, 3.012, 6.345], [0.27, 5.033, 10.45], [5.318, 6.712, 5.373], [0.569, 9.319, 8.561], [6.514, 10.289, 7.611], [3.13, 0.791, 9.415], [2.201, 8.105, 11.805], [5.765, 8.493, 9.58], [10.41, 2.214, 13.854], [1.564, 2.221, 11.174], [6.81, 8.898, 8.429], [1.751, 2.632, 17.045], [5.598, 1.404, 5.748], [8.33, 9.062, 9.075], [6.651, 0.181, 6.013], [6.735, 7.722, 7.319], [9.37, 0.597, 7.765], [2.739, 3.255, 10.846], [8.494, 4.187, 7.458], [1.124, 5.967, 8.236], [9.398, 8.479, 6.812], [2.342, 7.92, 7.09], [1.857, 1.486, 6.723], [9.857, 3.746, 10.061], [4.65, 1.066, 9.959], [9.201, 8.097, 14.192], [7.754, 2.902, 12.064], [7.057, 4.287, 8.158], [4.124, 4.736, 12.464], [2.818, 5.676, 6.019], [5.484, 4.293, 8.503], [0.374, 3.402, 14.867], [4.62, 2.615, 6.246], [8.17, 0.663, 5.576], [8.886, 5.684, 7.042], [5.143, 8.51, 11.099], [1.273, 9.112, 12.661], [5.422, 7.231, 11.99], [1.88, 10.378, 6.491], [3.528, 8.812, 11.146], [0.184, 2.408, 10.387], [1.387, 6.049, 9.842], [4.791, 5.529, 7.709], [1.877, 3.516, 15.638], [5.846, 9.866, 11.714], [1.972, 9.331, 7.725], [1.638, 6.504, 6.77], [8.492, 3.78, 10.907], [1.136, 2.198, 12.719], [3.755, 4.527, 10.923], [9.27, 1.555, 6.441], [6.573, 7.714, 5.699], [1.241, 7.471, 10.602], [0.367, 1.914, 6.164], [4.869, 4.063, 5.514], [6.999, 1.611, 11.341], [4.868, 2.918, 7.847], [9.285, 6.987, 6.159], [3.149, 9.836, 8.717], [4.566, 1.473, 12.561], [9.59, 3.572, 8.486], [6.321, 9.27, 5.226], [5.503, 0.921, 11.365], [9.541, 9.507, 8.068], [2.167, 0.786, 10.741], [3.066, 2.214, 5.926], [2.928, 5.668, 10.144], [0.346, 6.641, 5.768], [4.718, 3.819, 19.505], [8.326, 4.031, 19.44], [3.137, -0.076, 19.755], [3.125, 0.199, 22.037], [6.759, -0.011, 19.941], [8.375, 9.291, 21.558], [4.752, 8.984, 19.494], [6.624, 6.886, 23.571], [10.184, 1.107, 18.162], [2.99, 2.803, 14.677], [10.236, 5.153, 19.95], [6.609, 1.376, 18.445], [10.125, 5.447, 22.048], [3.121, 4.073, 23.522], [8.378, 2.782, 23.144], [5.024, 4.85, 14.905], [4.876, 8.034, 23.142], [7.67, 8.211, 17.348], [1.376, 6.563, 21.756], [4.874, 1.318, 21.751], [4.876, 6.565, 21.753], [3.123, 9.323, 23.505], [9.808, 6.416, 16.264], [8.255, 9.152, 19.312], [3.363, 0.26, 16.061], [1.347, 0.068, 17.945], [6.581, 2.674, 19.909], [10.068, 0.069, 19.847], [10.124, 6.885, 23.571], [3.125, 5.446, 22.048], [3.079, 7.907, 19.689], [1.48, 3.907, 19.485], [4.818, 5.104, 17.808], [6.211, 7.537, 14.6], [6.624, 5.449, 22.045], [3.214, 1.1, 17.798], [10.129, 1.632, 23.564], [7.665, 3.09, 17.658], [8.375, 8.037, 23.143], [1.544, 7.746, 17.579], [8.38, 4.041, 21.565], [1.379, 1.317, 21.746], [1.371, 9.289, 21.558], [10.121, 2.802, 19.115], [6.627, 9.329, 23.514], [7.038, 5.658, 16.413], [4.88, 9.29, 21.559], [10.13, 4.075, 23.522], [1.494, 9.031, 19.361], [3.125, 1.629, 23.571], [6.455, 5.181, 19.86], [4.801, 7.693, 17.808], [4.871, 4.039, 21.565], [4.874, 2.782, 23.146], [2.724, 6.999, 12.865], [6.626, 4.076, 23.516], [3.115, 6.459, 17.209], [6.485, 6.511, 18.248], [10.356, 6.43, 18.149], [3.023, 2.598, 19.411], [8.374, 6.566, 21.754], [10.127, 0.198, 22.038], [6.625, 1.635, 23.567], [1.375, 8.033, 23.142], [6.625, 0.2, 22.039], [3.128, 6.883, 23.574], [10.124, 9.327, 23.513], [8.376, 1.317, 21.751], [3.172, 5.075, 19.992], [5.973, 2.355, 15.205], [1.378, 2.782, 23.144], [1.375, 4.037, 21.563], [2.493, 0.419, 13.894], [8.992, 2.352, 13.032], [4.61, 6.525, 13.786], [8.062, 7.28, 15.55], [8.423, 5.78, 18.511], [3.531, 7.364, 15.437], [4.981, 2.527, 17.769], [1.504, 5.271, 18.078], [9.45, 9.819, 12.735], [2.27, 5.089, 15.765], [4.853, 3.147, 13.748], [5.078, -0.018, 18.068], [6.664, 3.7, 12.864], [10.047, 8.101, 19.278], [6.063, 3.884, 16.441], [1.003, 7.173, 14.681], [8.362, 0.31, 17.883], [5.171, 9.256, 15.962], [10.48, 0.752, 14.478], [6.631, 7.965, 19.701]]}, "run_times": ["melt and quench of 2 cells with the learned potential PET-MAD, 64 runs (164 atoms): 3,184 to 4,962 s each on 4 vCPUs (AMD EPYC, Intel Xeon).", "r²SCAN relaxation, 128 runs (164 atoms): 120 to 1,260 s each on 16 vCPUs (AMD EPYC, Intel Xeon).", "HSE06 single point, 4 runs (164 atoms): 461 to 1,024 s each on 16 vCPUs (AMD EPYC, Intel Xeon)."]}